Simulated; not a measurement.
{"formula": "TiOBr", "space_group": "Pmmn", "property": "a magnetic insulator's quasiparticle gap, and each spin's band edges", "method": {"name": "spin-polarised G₀W₀, starting from the crystal as relaxed in r²SCAN+U+rVV10 (U = 1.4 eV on Ti)", "program": "VASP 6.6.1; our DFT code", "settings": {"start": "HSE06"}, "as_run": ["G₀W₀ from HSE06, by VASP, on its structure and magnetic order from r²SCAN+U+rVV10, with the screening's full dependence on frequency and without spin–orbit coupling or phonons. The d orbitals of Ti are filled as in the ground state, but neither HSE06 nor G₀W₀ has a U.", "The shifts are those of like states in PBEsol+U, at the edges' k-points and others near them in energy. They are found in a fixed potential, so any reordering of the d orbitals is left out."], "by_quantity": ["band gap, least direct gap: G₀W₀ from HSE06", "band gap: G₀W₀ from HSE06 with spin–orbit coupling"], "spin_orbit_shift_from": {"band gap": "PBEsol+U"}, "in_general": "One step of many-body perturbation theory corrects each spin's band edges, in the ground state's magnetic order. Multiplets and phonons are left out, as is spin–orbit coupling unless named. Against 15 magnets' measured, mostly optical gaps, G₀W₀ from r²SCAN missed by 0.35 eV on average. From HSE06 it was near for Mn²⁺, and otherwise 0.8–1.8 eV too wide. In one more, nearly gapless in r²SCAN, both were far too narrow. VASP calculates every self-energy. Our own scripts extrapolate its results in mesh and basis, carry the basis's effect from state to state by a fit, interpolate between k-points, and add spin–orbit shifts from r²SCAN+U, or else PBEsol+U.", "caveats": ["In tests on several magnets, a second GW code with other pseudopotentials gave gaps up to 0.6 eV wider or narrower, which the stated numerical error doesn't cover."]}, "caution": "Some of these results are doubtful; see the notes after them.", "values": {"band_gap_by_G₀W₀_from_HSE06_in_eV": 2.83, "least_direct_gap_within_one_spin_by_G₀W₀_from_HSE06_in_eV": 2.91, "splitting_of_the_conduction_edge_between_the_spins_by_G₀W₀_from_HSE06_in_eV": 0, "splitting_of_the_valence_edge_between_the_spins_by_G₀W₀_from_HSE06_in_eV": 0, "edges_in_opposite_spins_by_G₀W₀_from_HSE06": false, "band_gap_of_the_HSE06_run_from_which_G₀W₀_starts_in_eV": 2.2, "margin_from_the_conduction_edge_up_to_the_lowest_empty_d_level_by_G₀W₀_from_HSE06_in_eV": 0, "band_gap_by_G₀W₀_from_HSE06_with_spin–orbit_coupling_in_eV": 2.83, "splitting_of_the_conduction_edge_between_the_spins_by_G₀W₀_from_HSE06_with_spin–orbit_coupling_in_eV": 0, "margin_from_the_conduction_edge_up_to_the_lowest_empty_d_level_by_G₀W₀_from_HSE06_with_spin–orbit_coupling_in_eV": 0}, "structure": {"origin_choice": 2, "cell": {"a": 3.522, "b": 3.777, "c": 8.505}, "sites": [["Ti", "2a", 0.25, 0.25, 0.1106], ["O", "2b", 0.25, 0.75, 0.0495], ["Br", "2b", 0.25, 0.75, 0.6706]], "relaxed_in": "r²SCAN+U+rVV10 (U = 1.4 eV on Ti)", "starting_structure": "a measured one from the Crystallography Open Database"}, "notes_on_the_results": {"notes": ["G₀W₀ from HSE06, by VASP, on its structure and magnetic order from r²SCAN+U+rVV10, with the screening's full dependence on frequency and without spin–orbit coupling or phonons. The d orbitals of Ti are filled as in the ground state, but neither HSE06 nor G₀W₀ has a U.", "Band gap by G₀W₀: 2.83 eV, indirect. The least direct gap is 2.91 eV. That is in the zone of the magnetic cell, which is twice as large as the crystal's primitive cell and folds its bands.", "By their charge within the atoms' spheres, the states at the top are 67% Ti d, and those at the bottom 75% Ti d. In these runs HSE06's own gap is 2.20 eV. The electrons' permittivity ε∞, in the RPA on HSE06's orbitals, is 3.6 on the finest mesh. The quasiparticles' weights Z are 0.76 at the top and 0.76 at the bottom.", "Convergence: meshes of 4 and 16 k-points, with the screening and the empty bands cut off at 100 eV, put the two edge states 2.79 eV apart. Extrapolating the mesh changes that by 0.00 eV, and extrapolating the basis by +0.04 eV. These steps are numerical, and only their sum is G₀W₀'s gap. The basis's effect was found by G₀W₀ from r²SCAN+U on a coarse mesh, in the chemical cell with parallel spins, with cutoffs of up to 400 eV, and carried to these states by a fit on their orbitals. The gap's numerical error is about ±0.19 eV, mostly from the basis.", "With spin–orbit coupling and the spins along c, the gap is 2.83 eV. The shifts are those of like states in PBEsol+U, at the edges' k-points and others near them in energy. They are found in a fixed potential, so any reordering of the d orbitals is left out. Self-consistent r²SCAN+U was tried first, but didn't finish, or didn't reach this state or find its like levels."], "on_the_method": {"caveats": ["Its least direct gap is in the zone of its magnetic cell, which is larger than the crystal's primitive cell and folds its bands, so an indirect gap can appear direct.", "The gap's numerical error is about ±0.19 eV, mostly from the basis."], "uncertainty_of_the_calculation": {"band gap": "0.19 eV"}}}, "run_times": {"this_calculation": ["Our DFT code, r²SCAN+U+rVV10 single point with band energies (12 atoms, 168 k-points, bands at 3 k-points, spin-polarised): 15 s on 16 vCPUs (Intel Xeon)."]}}